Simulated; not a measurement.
{"formula": "Na3In(PO4)2", "space_group": "C2/m", "property": "elastic stiffness", "method": {"name": "r²SCAN, from the stresses under strains of about 1% with the atoms relaxed, at 0 K", "program": "dft", "known_error": "In our tests of r²SCAN on semiconductors and insulators without moments, the bulk modulus was typically 6% from the measured one (167 crystals), and the shear modulus 4%, mostly too high (57)."}, "notes": ["The constants are the independent ones, in Voigt's notation, with x along a and y in the plane of a and b.", "The first three moduli are a polycrystal's, as Hill's means of Reuss's and Voigt's bounds, and they give the sound speeds and the Debye temperature. The hydrostatic bulk modulus is a single crystal's, in the limit of zero pressure. The minimum conductivity is Cahill's estimate of what vibrations alone would carry in the same solid fully disordered, at high temperature, and isn't the crystal's.", "An elastically stable crystal can still have unstable vibrations.", "The remaining notes are on the crystal's structure and ground state.", "The gap in r²SCAN is typically 20 to 30% too narrow, by our tests."], "structure": {"cell": {"a": 8.635, "b": 5.466, "c": 7.023, "beta": 90.14}, "sites": [["Na", "2a", 0, 0, 0], ["Na", "4i", 0.3104, 0, 0.7854], ["In", "2c", 0, 0, 0.5], ["P", "4i", 0.3469, 0, 0.2775], ["O", "4i", 0.2454, 0, 0.4571], ["O", "4i", 0.2493, 0, 0.099], ["O", "8j", 0.0452, 0.2701, 0.7213]], "relaxed_in": "r²SCAN", "starting_structure": "a calculated one from the Materials Project"}, "values": {"bulk_modulus_GPa": 81.2, "shear_modulus_GPa": 44.7, "young_modulus_GPa": 113, "poisson_ratio": 0.27, "elastically_stable": true, "elastic_constants_GPa": {"C11": 163, "C12": 37.1, "C13": 46.6, "C22": 180, "C23": 45.9, "C33": 136, "C44": 32.0, "C55": 48.5, "C66": 38.7, "C15": 5.4, "C25": 9.8, "C35": 6.3, "C46": 9.9}, "density_g_per_cm3": 3.74, "hydrostatic_bulk_modulus_GPa": 80.4, "bulk_modulus_bounds_GPa": [80.4, 82.1], "shear_modulus_bounds_GPa": [42.3, 47.2], "universal_anisotropy_index": 0.6, "bulk_over_shear_modulus": 1.82, "young_moduli_along_x_y_z_GPa": [145, 161, 115], "linear_compressibilities_along_x_y_z_per_TPa": [3.97, 3.58, 4.88], "longitudinal_sound_speed_km_per_s": 6.13, "transverse_sound_speed_km_per_s": 3.46, "mean_sound_speed_km_per_s": 3.84, "debye_temperature_K": 502, "minimum_lattice_thermal_conductivity_W_per_m_K": 1.4}, "ground_state": {"method": "r²SCAN", "program": "dft", "energy_above_hull_meV_per_atom": 0, "magnetic_order": "none"}, "run_times": {"this_property": ["r²SCAN relaxation in a fixed cell for the elastic constants, 9 runs (14 atoms, 120 k-points): from 9 s (3 steps) to 24 s (7 steps) on 16 vCPUs (AMD EPYC), summing to 2.4 min."]}}